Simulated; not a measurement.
{"formula": "Na4LiBr5", "space_group": "R-3m", "property": "orbital make-up of the electronic states", "method": {"name": "r²SCAN+rVV10, with Löwdin's projections of the states", "program": "our DFT code", "known_error": "In our tests on 61 crystals, our DFT code and VASP agreed within 0.05 eV on a centre and 1 point on a share nine times in ten, but another choice of orbitals often changes a share by 10 to 60% of itself, and typically moves a centre by 0.1 eV, or by 0.3 for an early metal's d and 0.7 for a metal's p."}, "notes": ["Our DFT code projects the states on free atoms' orbitals, made orthogonal by Löwdin's method, and our own script averages over energy, so counts and shares are approximate.", "A shell's centre is the mean energy of the middle 80% of its filled states, over all its element's atoms, and its marks are the means around their 10% and 90% points. Its count includes its share of the bonds, so a formally empty shell has one too.", "Energies are from the valence-band top, and states are counted down to −17 eV. A shell may have gaps between its marks, so its centre is a mean and needn't be a level. Weight in a distant band can pull a mark far out, and the centre too.", "The shares of the highest filled and the lowest empty state are means over any states that are degenerate with them. Those within 0.3 eV can differ, since a flatter band nearby can outweigh that state.", "These states are calculated without spin–orbit coupling, which would split Br 4p.", "The remaining notes are on the crystal's structure and ground state.", "The gap of a halide in r²SCAN+rVV10 is typically 25 to 35% too narrow, by our tests."], "caution": "Some of these results are doubtful; see the notes after them.", "values": {"filled_shells": {"Br 4p": {"electrons_per_atom": 5.7, "centre_eV": -0.98, "lower_mark_eV": -2.0, "upper_mark_eV": -0.3}}, "shares_within_0.3_eV_of_the_valence_band_top_percent": {"Br 4p": 99, "the rest": 1}, "shares_within_0.3_eV_of_the_conduction_band_bottom_percent": {"Br 4p": 3, "the rest": 97}, "shares_of_the_highest_filled_state_percent": {"Br 4p": 99, "the rest": 1}, "shares_of_the_lowest_empty_state_percent": {"the rest": 100}}, "structure": {"cell": {"a": 4.1, "c": 50.563}, "sites": [["Na", "6c", 0, 0, 0.2009], ["Na", "6c", 0, 0, 0.3974], ["Li", "3a", 0, 0, 0], ["Br", "3b", 0, 0, 0.5], ["Br", "6c", 0, 0, 0.0983], ["Br", "6c", 0, 0, 0.3036]], "relaxed_in": "r²SCAN+rVV10", "starting_structure": "a calculated one from the Alexandria database"}, "ground_state": {"method": "r²SCAN+rVV10", "program": "our DFT code", "energy_above_hull_meV_per_atom": 7, "magnetic_order": "none"}, "notes_on_the_results": {"notes": ["The rest of the states lies in shells that aren't named, such as most elements' outer s, or in no orbital, as between the atoms. At the conduction-band bottom it is so large that the named shells are a poor description. Most metals' empty p shells aren't projected on, so their neighbours' counts and shares take in part of that weight."]}, "run_times": {"this_property": ["Our DFT code, r²SCAN+rVV10 single point with density of states (10 atoms, 7×7×7 k-mesh, 16×16×16 k-mesh for the density of states): 27 s on 16 vCPUs (Intel Xeon)."]}}